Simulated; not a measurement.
{"formula": "Zn2PN3", "space_group": "Cmc2_1", "property": "surface energy and band edges", "of": {"face": "(1 0 0)", "termination": "Zn, with N at 0.19 Å beneath it as cut"}, "method": {"name": "r²SCAN on a slab, with HSE06 for the band edges that are marked so", "program": "dft", "known_error": "In our tests on ten faces, ionisation energies were on average 0.4 eV off in HSE06 and 0.8 in r²SCAN, and up to 1.1 and 1.7 too low (MgO), and seven faces' affinities 0.3 and 0.4 eV off on average, and up to 0.9 and 1.2; the surface energy is untested."}, "notes": ["The band edges are the crystal's own, and leave out the face's states in the gap.", "The cut breaks 14.9 Zn–N (2.00 Å) bonds per nm², for the two new faces together.", "The slab is bare and stoichiometric. A learned potential (PET-OMat) chose its cut and starting positions, from which r²SCAN relaxed it, with its middle held. A reconstruction may have been missed.", "The remaining notes are on the crystal's structure and ground state.", "The gap in r²SCAN is typically 20 to 30% too narrow, by our tests."], "structure": {"cell": {"a": 9.329, "b": 5.448, "c": 4.931}, "sites": [["Zn", "8b", 0.1649, 0.1593, 0], ["P", "4a", 0, 0.3401, 0.4871], ["N", "4a", 0, 0.3811, 0.8335], ["N", "8b", 0.1445, 0.1958, 0.4043]], "relaxed_in": "r²SCAN", "starting_structure": "a calculated one from the Materials Project", "slab": {"atoms": 60, "thickness_A": 23.3, "surface_cell": {"a": 4.93, "b": 5.45, "gamma": 90.0}}}, "values": {"surface_energy_J_per_m2": 1.4, "ionisation_energy_eV": 5.38, "electron_affinity_eV": 2.26, "ionisation_energy_hse06_eV": 5.92, "electron_affinity_hse06_eV": 1.75, "gap_at_face_eV": 2.97, "empty_surface_states_below_conduction_bottom_eV": 0.15, "tensile_surface_stress_averaged_over_directions_N_per_m": 0.7, "outer_atoms_move_out_from_slab_middle_A": {"Zn": -0.22}}, "ground_state": {"method": "r²SCAN", "program": "dft", "energy_above_hull_meV_per_atom": 0, "magnetic_order": "none"}, "run_times": {"this_property": ["The learned potential PET-OMat, first guess at the structure, which DFT may not use (12 atoms): 13 s on 4 vCPUs (Intel Xeon).", "The learned potential PET-OMat, screening and relaxations of candidate slabs, 4 runs (at most 128 atoms): from 1.9 min (1 face) to 12 min (12 faces) on 16 vCPUs, summing to 19 min.", "r²SCAN relaxation in a fixed cell, 6 runs (cell with vacuum): from 28 s (36 atoms, 12 k-points, 4 steps) to 5.0 min (72 atoms, 8 k-points, 5 steps) on 16 vCPUs (AMD EPYC), summing to 12 min.", "r²SCAN single point, 9 runs: from 5 s (12 atoms, 80 k-points) to 68 s (48 atoms, 6 k-points, cell with vacuum) on 4 vCPUs, summing to 3.7 min.", "r²SCAN single point, 11 runs: from 13 s (36 atoms, 20 k-points, cell with vacuum) to 48 min (120 atoms, 60 k-points, cell with vacuum) on 16 vCPUs, summing to 70 min.", "r²SCAN single point with band energies, 3 runs (cell with vacuum): from 1.8 min (60 atoms, 20 k-points, bands at 28 k-points) to 4.7 min (72 atoms, 15 k-points, bands at 18 k-points) on 16 vCPUs (AMD EPYC), summing to 10 min.", "r²SCAN single point with band energies, 2 runs (12 atoms, bands at 1 k-point): 7 s (48 k-points) and 9 s (64 k-points) on 4 vCPUs.", "HSE06 single point, 4 runs: from 24 s (12 atoms, 48 k-points) to 6.4 min (48 atoms, 6 k-points, cell with vacuum) on 16 vCPUs (AMD EPYC), summing to 12 min.", "Together these used 33 vCPU-hours.", "These runs were for 5 cuts of its faces together."]}}